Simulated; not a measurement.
{"formula": "MgZnMn4S8", "space_group": "C2/m", "property": "orbital make-up of the electronic states", "method": {"name": "r²SCAN, with Löwdin's projections of the states", "program": "our DFT code", "known_error": "In our tests on 61 crystals, our DFT code and VASP agreed within 0.05 eV on a centre and 1 point on a share nine times in ten, but another choice of orbitals often changes a share by 10 to 60% of itself, and typically moves a centre by 0.1 eV, or by 0.3 for an early metal's d and 0.7 for a metal's p."}, "notes": ["Our DFT code projects the states on free atoms' orbitals, made orthogonal by Löwdin's method, and our own script averages over energy, so counts and shares are approximate.", "A shell's centre is the mean energy of the middle 80% of its filled states, over all its element's atoms, and its marks are the means around their 10% and 90% points. Its count includes its share of the bonds, so a formally empty shell has one too.", "In our tests against measurement (in arXiv:1505.05245 and arXiv:2007.11150), r²SCAN put the d states of Zn and Cd 1.6 to 3.2 eV too high.", "Energies are from the Fermi level, and states are counted down to −12 eV, or −17 for Zn 3d and S 3p. A shell may have gaps between its marks, so its centre is a mean and needn't be a level. Weight in a distant band can pull a mark far out, and the centre too.", "Densities of states are of both spins, and are converged to about 5%, except beside narrow peaks and in dips. Those at the Fermi level are averaged over about 0.1 eV, so beside a steep edge they take in its tail.", "The rest of the states lies in shells that aren't named, such as most elements' outer s, or in no orbital, as between the atoms. Most metals' empty p shells aren't projected on, so their neighbours' counts and shares take in part of that weight.", "The remaining notes are on the crystal's structure and ground state.", "r²SCAN can give a metal moments that are too large, or that the real one lacks, and can choose the wrong order."], "caution": "The crystal's structure or ground state is in some doubt; see the notes after the results.", "structure": {"cell": {"a": 12.511, "b": 7.041, "c": 7.297, "beta": 126.1}, "sites": [["Mg", "2a", 0, 0, 0], ["Zn", "2c", 0, 0, 0.5], ["Mn", "2b", 0, 0.5, 0], ["Mn", "2d", 0, 0.5, 0.5], ["Mn", "4e", 0.25, 0.25, 0], ["S", "4i", 0.2476, 0, 0.7771], ["S", "4i", 0.2512, 0, 0.222], ["S", "8j", 0.0151, 0.2498, 0.7639]], "relaxed_in": "r²SCAN", "starting_structure": "a calculated one from the Materials Project"}, "values": {"filled_shells": {"Zn 3d": {"electrons_per_atom": 10.0, "centre_eV": -7.13, "lower_mark_eV": -7.3, "upper_mark_eV": -6.4}, "Mn 3d": {"electrons_per_atom": 5.3, "centre_eV": -3.57, "lower_mark_eV": -5.2, "upper_mark_eV": -1.6}, "S 3p": {"electrons_per_atom": 4.9, "centre_eV": -3.55, "lower_mark_eV": -5.8, "upper_mark_eV": -1.4}}, "states_at_the_fermi_level_per_eV_per_atom": 0.072, "mean_states_per_eV_per_atom_in_ranges_from_the_fermi_level": {"−1.5 to 0 eV": 0.3, "−0.3 to 0 eV": 0.072, "0 to 0.3 eV": 0.15, "0 to 1.5 eV": 0.48}, "shares_at_the_fermi_level_percent": {"S 3p": 57, "Mn 3d": 38, "Zn 3d": 1, "the rest": 5}, "states_at_the_fermi_level_per_eV_per_atom_of_its_element": {"Zn 3d": 0.006, "Mn 3d": 0.096, "S 3p": 0.072}}, "ground_state": {"method": "r²SCAN", "program": "our DFT code", "energy_above_hull_meV_per_atom": 80, "magnetic_order": "antiferromagnetic"}, "notes_on_the_results": {"notes": ["Within 1.5 eV of the Fermi level the density of states, per eV and atom and averaged over about 0.1 eV, is highest (0.90) at +1.00 eV. It stays above half of that from +0.83 to +1.33 eV. Unaveraged, it is under 0.002, as in a gap or a very light band, from about +1.37 to +1.57 eV.", "The remaining notes are on the crystal's structure and ground state.", "Another structure of this formula, one from the Materials Project in space group I-4m2, lies 38 meV per atom below the crystal.", "In its magnetic order, a distortion shifts atoms by up to 0.09 Å, which is averaged out in the structure that is given.", "The ground state's bands, in r²SCAN, touch or overlap only slightly, and that functional can close a real gap."]}, "run_times": {"this_property": ["Our DFT code, r²SCAN single point with density of states (28 atoms, 100 k-points, 630-point k-mesh for the density of states, spin-polarised): 10 min on 16 vCPUs (AMD EPYC)."]}}